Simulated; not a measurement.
{"formula": "CaFe2Ti2(PO4)6", "space_group": "R3", "property": "orbital make-up of the electronic states", "method": {"name": "r²SCAN+U (U = 2.5 eV on Fe and 1.4 eV on Ti), with Löwdin's projections of the states", "program": "our DFT code", "known_error": "In our tests on eleven compounds of Cr to Ni, VASP's U, which acts on other orbitals than our DFT code's, gave the d states 1 to 9 points more of the valence edge, in one made the lowest empty state another band's, and moved the d states' centre up by up to 0.4 eV and the anion's p down by up to 0.6 in the five where those were compared, while another choice of orbitals often changes a share by 10 to 60% of itself."}, "notes": ["Our DFT code projects the states on free atoms' orbitals, made orthogonal by Löwdin's method, and our own script averages over energy, so counts and shares are approximate.", "A shell's centre is the mean energy of the middle 80% of its filled states, over all its element's atoms, and its marks are the means around their 10% and 90% points. Its count includes its share of the bonds, so a formally empty shell has one too.", "What a shell has below the lowest energy that is counted, as in the 2s bands of N, O and F, is left out, so its count can be short.", "Energies are from the valence-band top, and states are counted down to −12 eV. A shell may have gaps between its marks, so its centre is a mean and needn't be a level. Weight in a distant band can pull a mark far out, and the centre too.", "The U lowers the filled states of the shell that it acts on and raises the empty ones, so these figures depend on its size.", "The shares of the highest filled and the lowest empty state are means over any states that are degenerate with them. Those within 0.3 eV can differ, since a flatter band nearby can outweigh that state.", "The rest of the states lies in shells that aren't named, such as most elements' outer s, or in no orbital, as between the atoms. Most metals' empty p shells aren't projected on, so their neighbours' counts and shares take in part of that weight.", "The empty d shell of Ca is projected on for the shares, and not for the counts.", "The d shell of Ca is wide enough to take in part of the neighbours' states, so its weight in the filled states can be too high.", "The remaining notes are on the crystal's structure and ground state.", "In our tests on oxides, the gap in r²SCAN with a U missed measured ones by 0.5 eV on average, and was about as often too wide as too narrow.", "r²SCAN+U can choose the wrong magnetic order, or give one to a crystal that really has none."], "caution": "The crystal's structure or ground state is in some doubt; see the notes after the results.", "structure": {"cell": {"a": 8.273, "c": 22.185}, "sites": [["Ca", "3a", 0, 0, -0.0003], ["Fe", "3a", 0, 0, 0.1473], ["Fe", "3a", 0, 0, 0.6473], ["Ti", "3a", 0, 0, 0.3537], ["Ti", "3a", 0, 0, 0.853], ["P", "9b", 0.0037, 0.2852, 0.747], ["P", "9b", 0.0427, 0.6637, 0.918], ["O", "9b", 0.0192, 0.8102, 0.1919], ["O", "9b", -0.0271, 0.805, 0.9133], ["O", "9b", 0.0846, 0.219, 0.6955], ["O", "9b", 0.0825, 0.2246, 0.4004], ["O", "9b", 0.144, 0.4756, 0.4733], ["O", "9b", 0.1872, 0.7385, 0.969], ["O", "9b", 0.2022, 0.7494, 0.2633], ["O", "9b", 0.1447, 0.4937, 0.7503]], "relaxed_in": "r²SCAN+U (U = 2.5 eV on Fe and 1.4 eV on Ti)", "starting_structure": "a calculated one from the Materials Project"}, "values": {"filled_shells": {"Fe 3d": {"electrons_per_atom": 5.6, "centre_eV": -5.77, "lower_mark_eV": -7.7, "upper_mark_eV": -2.0}, "Ti 3d": {"electrons_per_atom": 1.9, "centre_eV": -3.91, "lower_mark_eV": -7.1, "upper_mark_eV": -1.2}, "P 3p": {"electrons_per_atom": 1.0, "centre_eV": -5.05, "lower_mark_eV": -6.6, "upper_mark_eV": -2.3}, "O 2p": {"electrons_per_atom": 5.0, "centre_eV": -2.84, "lower_mark_eV": -6.6, "upper_mark_eV": -0.5}}, "shares_within_0.3_eV_of_the_valence_band_top_percent": {"O 2p": 96, "Fe 3d": 2, "the rest": 1}, "shares_within_0.3_eV_of_the_conduction_band_bottom_percent": {"O 2p": 80, "Fe 3d": 16, "the rest": 3}, "shares_of_the_highest_filled_state_percent": {"O 2p": 94, "Fe 3d": 4, "the rest": 1}, "shares_of_the_lowest_empty_state_percent": {"O 2p": 80, "Fe 3d": 15, "P 3p": 1, "the rest": 3}, "other_spins_edge_below_the_valence_band_top_eV": 0.12, "other_spins_edge_above_the_conduction_band_bottom_eV": 1.75, "top_and_bottom_have_opposite_spins": false}, "ground_state": {"method": "r²SCAN+U", "program": "our DFT code", "energy_above_hull_meV_per_atom": 53, "magnetic_order": "ferromagnetic", "kind_of_order_is_decided_in_this_method": false}, "notes_on_the_results": {"notes": ["The remaining notes are on the crystal's structure and ground state.", "The crystal's relaxation moved far from the starting structure.", "The magnetic order is undecided, since the lowest states are too close to rank with confidence.", "The electrons with a U may settle in several states, and this is the lowest that a search found in this cell."]}, "run_times": {"this_property": ["Our DFT code, r²SCAN+U single point with density of states, 2 runs (35 atoms, 5×5×5 k-mesh, 8×8×8 k-mesh for the density of states, spin-polarised): 3.9 to 4.0 min each on 16 vCPUs (AMD EPYC).", "Of these, the runs added for the analysis of the shells (methods run: r²SCAN+U) used 63 vCPU-minutes.", "Of these, the runs added for the analysis of the band edges (methods run: r²SCAN+U) used 62 vCPU-minutes.", "A calculation may also rest on runs that weren't added for it."]}}